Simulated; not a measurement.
{"material": "amorphous SiO₂/largely crystalline HfO₂ with an oxide layer of 50% B and 50% In", "family": "dipole layers between amorphous silica and largely crystalline hafnia", "design": {"dopant": "B", "codopant": "In", "share": 50}, "added_cations_1e14_per_cm2": {"B": 3.63, "In": 3.63}, "method": "Learned potentials made this structure. NEP89 quenched the two films, and PET-MAD relaxed them, and then, with every mass set to 25 u, melted the middle of the stack at 5000 K, held it at 3200 K for 4.5 ps, cooled it to 1400 K in 9 ps and then to 100 K, and relaxed it. r²SCAN at 500 eV (PAW, Γ point, dipole correction) then relaxed it for up to 12 steps, towards 0.12 eV/Å. Atoms tagged 0 stayed where the potentials put them, and those tagged 2 moved as one body. The undoped stacks' and crystalline oxides' values were calculated beforehand in the DFT code, with the same PAW files. A threshold shift is the vacuum step of a blank, which is the same stack with a layer of HfO₂, less this stack's.", "check_against_measurements": "This method missed its check: for six elements, differences between mean shifts were 0.32 V off, where 0.25 was allowed and predicting no change gives 0.44. That supports a large change's direction, and not its size. The other quantities are unchecked. No measured shift was compared for B. No measured shift was compared for In.", "limits": "There is no silicon channel, gate metal or fixed charge, and the layer was put at the interface by hand. The potentials have no explicit long-range electrostatics. PET-MAD's energies favour large dipoles more than r²SCAN's do, so it probably exaggerates differences between layers. The slab's free faces can set its gap. The melt's height is fixed by an assumed volume for each oxide, which the added thickness mostly repeats.", "note": "This is one small glass. Its step scatters from glass to glass by 0.6 to 1.2 V, depending on the layer, so only the mean of many is a prediction. A state's shares are as the DFT code divides it among the atoms, and another division would give other shares.", "zero_of_the_shifts": "The blank only adds HfO₂ to HfO₂, which should shift nothing, yet its vacuum step lies 0.26 ± 0.05 V from that of the stack with no layer, for an unknown cause. So the zero of these shifts is unsure by about that much, and those from the blank were mostly more negative than the measured ones. This layer's mean shift is negative from the blank and positive from the stack with no layer, so the calculation doesn't show which way it moves a threshold.", "threshold_shift_of_all_cells_V": {"mean": -0.071, "standard_error": 0.074, "cells": 126, "mean_from_the_stack_with_no_layer": 0.189}, "r2SCAN": {"vacuum_step_hafnia_less_silica_eV": -1.345, "slab_gap_eV": 3.739, "highest_filled_state_shares": {"O": 0.93, "Si": 0.0, "Hf": 0.02, "In": 0.04, "B": 0.01}, "lowest_empty_state_shares": {"O": 0.52, "Si": 0.02, "Hf": 0.08, "In": 0.35, "B": 0.03}, "threshold_shift_V": 0.37, "largest_force_left_eV_per_angstrom": 0.635, "dopants": {"B": {"effective_coordination_number": 2.95, "oxygen_bond_angstrom": 1.377, "share_of_its_oxygens_on_Si": 0.17, "share_of_its_oxygens_on_Hf": 0.67}, "In": {"effective_coordination_number": 4.5, "oxygen_bond_angstrom": 2.119, "share_of_its_oxygens_on_Si": 0.11, "share_of_its_oxygens_on_Hf": 0.79}}, "Si_O_Si_bridges": 46, "oxygens_on_one_Si": 4, "O_O_bonds": 0}, "structure_from_the_learned_potentials": {"cell_angstrom": [10.5, 10.5, 29.0], "elements": "O O O O O O Si O Si Si Si O O O O O Si Si Si O O O O O O Si Si Si O O O Si O O O O Si O O O O Si O O O O Si Si O O Si Si O O Si O O O O O Si Si Si Si O O O Si O O O Si O O Hf O O Hf O Hf O O O Hf O Hf O O O O Hf O Hf Hf Hf Hf O O O O O O Hf O O O Hf O Hf O O O O Hf O O Hf Hf O O O Hf O O Hf O Hf O O O Hf Hf O O O Hf Hf O O O O Hf O O O In O In B B O O O O O In B O O O O B O In", "tags": "10111001101101000101001001100010000101111001000010001111001111100101010121112212222122111221211121121122211112112222121221122112211122122111222111111111111111111111", "positions_angstrom": [[7.803, 2.639, 9.893], [5.072, 6.774, 6.593], [5.859, 5.728, 9.753], [8.063, 4.336, 11.865], [1.183, 8.163, 12.067], [7.881, 7.636, 6.256], [1.552, 8.604, 6.598], [6.173, 7.959, 11.244], [4.299, 5.323, 9.871], [4.148, 9.952, 6.43], [8.267, 0.087, 11.748], [3.776, 6.292, 11.094], [2.979, 3.093, 6.5], [3.498, 2.057, 12.408], [3.766, 5.393, 8.322], [9.77, 1.144, 8.687], [4.413, 2.364, 6.731], [6.585, 8.304, 12.806], [8.202, 1.289, 9.091], [4.079, 3.805, 10.409], [1.189, 4.68, 8.082], [5.832, 3.13, 6.423], [1.628, 0.276, 12.104], [2.469, 7.542, 7.462], [9.342, 5.638, 5.534], [0.884, 6.626, 11.644], [3.22, 0.523, 12.004], [9.357, 4.074, 5.981], [6.7, 7.83, 8.447], [0.802, 9.751, 7.462], [1.068, 6.587, 10.018], [0.252, 5.694, 8.943], [4.373, 0.968, 5.883], [9.897, 6.681, 7.942], [2.63, 5.498, 6.0], [8.156, 6.654, 10.312], [3.447, 0.871, 8.884], [8.342, 1.647, 12.222], [0.674, 9.736, 9.944], [5.984, 2.71, 11.845], [9.891, 6.2, 12.104], [7.42, 2.819, 6.703], [1.883, 1.278, 8.701], [4.234, 4.438, 12.932], [0.444, 3.66, 5.893], [4.423, 2.023, 8.32], [1.805, 4.212, 6.625], [0.62, 0.262, 8.701], [7.238, 9.812, 12.719], [3.784, 10.035, 8.023], [9.432, 7.019, 6.402], [6.34, 7.835, 6.87], [3.934, 9.993, 13.003], [9.8, 4.758, 9.88], [6.675, 7.115, 9.926], [1.776, 5.519, 12.405], [8.34, 2.939, 5.295], [7.462, 1.465, 7.636], [9.381, 4.875, 15.777], [3.72, 0.447, 10.439], [4.462, 3.223, 11.891], [8.917, 5.45, 11.057], [3.368, 5.786, 12.631], [3.541, 6.37, 7.048], [8.438, 3.956, 7.379], [7.85, 0.078, 10.143], [2.795, 9.296, 5.725], [7.535, 2.855, 11.478], [5.598, 9.187, 6.305], [9.649, 9.829, 11.995], [0.24, 7.899, 5.859], [0.672, 9.615, 11.552], [7.796, 3.177, 21.687], [3.732, 1.427, 20.039], [2.248, 10.187, 19.536], [1.273, 8.281, 19.496], [7.796, 10.178, 21.687], [3.958, 1.424, 22.184], [8.972, 1.439, 19.995], [1.292, 6.673, 23.279], [7.84, 1.426, 23.644], [10.324, 6.675, 21.885], [10.323, 3.174, 21.887], [7.617, 3.257, 19.637], [2.587, 4.923, 23.655], [1.292, 3.173, 23.28], [0.956, 7.215, 16.931], [3.517, 9.016, 15.218], [9.346, 6.519, 18.194], [7.839, 4.925, 23.642], [6.547, 3.172, 23.274], [2.045, 5.05, 16.117], [9.21, 4.924, 22.171], [2.35, 3.289, 19.471], [5.032, 8.494, 18.429], [7.561, 10.212, 19.507], [0.146, 1.423, 23.7], [3.637, 4.904, 20.073], [6.482, 6.963, 17.802], [5.4, 1.422, 23.705], [3.67, 7.067, 17.817], [6.8, 2.627, 14.755], [1.293, 10.172, 23.28], [0.146, 4.924, 23.701], [2.546, 6.676, 21.698], [0.838, 10.276, 17.964], [10.256, 8.439, 18.086], [8.736, 4.915, 20.157], [4.887, 1.328, 18.311], [10.322, 10.173, 21.888], [0.882, 3.154, 17.773], [3.687, 10.148, 18.131], [5.07, 10.173, 21.892], [6.546, 6.672, 23.273], [2.587, 1.426, 23.656], [5.399, 8.422, 23.705], [8.084, 3.31, 16.112], [9.21, 1.424, 22.172], [1.209, 1.523, 19.753], [2.545, 3.178, 21.696], [7.797, 6.677, 21.686], [2.619, 6.642, 19.541], [8.861, 8.231, 16.236], [2.587, 8.425, 23.653], [3.959, 8.423, 22.182], [8.716, 3.06, 18.015], [7.86, 6.723, 19.546], [5.4, 4.923, 23.704], [7.839, 8.424, 23.641], [6.51, 8.428, 19.835], [10.248, 1.517, 18.324], [0.377, 5.222, 17.266], [0.145, 8.422, 23.702], [5.071, 3.173, 21.892], [6.222, 2.383, 16.963], [6.547, 10.172, 23.274], [9.21, 8.423, 22.171], [9.017, 8.497, 19.877], [6.424, 1.566, 19.631], [1.283, 5.19, 19.133], [5.071, 6.672, 21.89], [3.958, 4.923, 22.183], [2.545, 10.179, 21.697], [6.6, 4.865, 18.742], [8.863, 10.313, 17.888], [8.157, 6.568, 15.249], [4.45, 2.238, 15.318], [8.765, 10.154, 15.706], [4.227, 9.145, 14.071], [0.162, 1.325, 15.112], [7.587, 7.196, 13.436], [9.553, 1.782, 15.998], [3.508, 6.705, 13.9], [5.442, 8.483, 13.934], [1.291, 1.986, 15.003], [2.69, 3.088, 15.955], [6.54, 5.604, 17.576], [6.853, 5.127, 16.336], [6.169, 10.141, 17.96], [3.792, 8.429, 20.065], [3.534, 2.84, 17.913], [5.734, 2.412, 15.618], [10.344, 0.124, 14.559], [2.806, 7.131, 15.779]]}, "structure_after_r2SCAN": {"cell_angstrom": [10.5, 10.5, 29.0], "elements": "O O O O O O Si O Si Si Si O O O O O Si Si Si O O O O O O Si Si Si O O O Si O O O O Si O O O O Si O O O O Si Si O O Si Si O O Si O O O O O Si Si Si Si O O O Si O O O Si O O Hf O O Hf O Hf O O O Hf O Hf O O O O Hf O Hf Hf Hf Hf O O O O O O Hf O O O Hf O Hf O O O O Hf O O Hf Hf O O O Hf O O Hf O Hf O O O Hf Hf O O O Hf Hf O O O O Hf O O O In O In B B O O O O O In B O O O O B O In", "tags": "10111001101101000101001001100010000101111001000010001111001111100101010121112212222122111221211121121122211112112222121221122112211122122111222111111111111111111111", "positions_angstrom": [[7.742, 2.656, 9.845], [5.072, 6.774, 6.593], [5.91, 5.747, 9.77], [8.043, 4.399, 11.842], [1.19, 8.184, 12.076], [7.881, 7.636, 6.256], [1.552, 8.604, 6.598], [6.128, 8.153, 11.112], [4.343, 5.366, 9.834], [4.148, 9.952, 6.43], [8.357, 0.181, 11.681], [3.809, 6.376, 10.991], [2.979, 3.093, 6.5], [3.5, 2.169, 12.401], [3.766, 5.393, 8.322], [9.77, 1.144, 8.687], [4.413, 2.364, 6.731], [6.66, 8.468, 12.633], [8.202, 1.289, 9.091], [4.103, 3.877, 10.424], [1.189, 4.68, 8.082], [5.832, 3.13, 6.423], [1.731, 0.249, 12.154], [2.469, 7.542, 7.462], [9.342, 5.638, 5.534], [0.902, 6.652, 11.633], [3.287, 0.62, 12.002], [9.357, 4.074, 5.981], [6.7, 7.83, 8.447], [0.802, 9.751, 7.462], [1.078, 6.584, 10.012], [0.252, 5.694, 8.943], [4.373, 0.968, 5.883], [9.897, 6.681, 7.942], [2.63, 5.498, 6.0], [8.163, 6.745, 10.347], [3.447, 0.871, 8.884], [8.393, 1.75, 12.122], [0.756, 9.755, 9.949], [5.986, 2.832, 11.888], [9.94, 6.19, 12.096], [7.42, 2.819, 6.703], [1.883, 1.278, 8.701], [4.206, 4.577, 12.97], [0.444, 3.66, 5.893], [4.423, 2.023, 8.32], [1.805, 4.212, 6.625], [0.62, 0.262, 8.701], [7.283, 10.004, 12.663], [3.784, 10.035, 8.023], [9.432, 7.019, 6.402], [6.34, 7.835, 6.87], [4.144, 10.171, 12.967], [9.76, 4.794, 9.869], [6.683, 7.168, 9.923], [1.851, 5.605, 12.405], [8.34, 2.939, 5.295], [7.462, 1.465, 7.636], [9.188, 5.549, 15.14], [3.758, 0.516, 10.441], [4.462, 3.344, 11.915], [8.918, 5.519, 11.061], [3.424, 5.973, 12.534], [3.541, 6.37, 7.048], [8.438, 3.956, 7.379], [7.866, 0.079, 10.116], [2.795, 9.296, 5.725], [7.518, 2.933, 11.418], [5.598, 9.187, 6.305], [9.706, 9.893, 11.931], [0.24, 7.899, 5.859], [0.739, 9.646, 11.552], [7.458, 3.986, 20.94], [3.389, 2.253, 19.314], [1.912, 10.915, 18.83], [0.921, 9.042, 18.764], [7.457, 10.987, 20.941], [3.619, 2.232, 21.437], [8.639, 2.295, 19.266], [0.954, 7.481, 22.532], [7.501, 2.234, 22.897], [9.986, 7.483, 21.138], [9.985, 3.983, 21.14], [7.3, 3.991, 18.883], [2.248, 5.732, 22.908], [0.954, 3.981, 22.533], [0.683, 7.865, 16.25], [3.856, 9.344, 15.236], [8.944, 7.247, 17.318], [7.501, 5.733, 22.896], [6.208, 3.98, 22.527], [1.788, 5.608, 15.464], [8.871, 5.732, 21.425], [2.09, 4.057, 18.796], [4.633, 9.266, 17.505], [7.196, 10.986, 18.737], [-0.192, 2.232, 22.953], [3.301, 5.688, 19.377], [6.205, 7.617, 16.899], [5.062, 2.231, 22.958], [3.409, 7.61, 17.248], [6.864, 2.268, 14.576], [0.954, 10.98, 22.533], [-0.193, 5.733, 22.954], [2.208, 7.485, 20.951], [0.501, 11.027, 17.267], [9.938, 9.237, 17.286], [8.366, 5.715, 19.414], [4.562, 2.099, 17.622], [9.984, 10.981, 21.142], [0.76, 3.856, 17.116], [3.329, 10.959, 17.428], [4.732, 10.981, 21.145], [6.208, 7.48, 22.526], [2.248, 2.235, 22.91], [5.061, 9.23, 22.958], [7.992, 4.002, 15.525], [8.871, 2.232, 21.425], [0.897, 2.256, 19.094], [2.206, 3.986, 20.95], [7.459, 7.485, 20.94], [2.243, 7.417, 18.87], [8.536, 9.229, 15.638], [2.249, 9.234, 22.907], [3.62, 9.231, 21.436], [8.636, 4.05, 17.357], [7.502, 7.49, 18.76], [5.061, 5.731, 22.958], [7.5, 9.233, 22.895], [6.152, 9.167, 18.921], [9.986, 2.293, 17.653], [0.098, 5.839, 16.625], [-0.193, 9.23, 22.955], [4.732, 3.981, 21.145], [6.243, 3.192, 16.591], [6.208, 10.98, 22.527], [8.872, 9.231, 21.425], [8.68, 9.265, 19.052], [6.088, 2.279, 18.999], [0.915, 5.934, 18.503], [4.732, 7.48, 21.144], [3.619, 5.731, 21.437], [2.206, 10.988, 20.951], [6.212, 5.627, 18.075], [8.488, 11.299, 17.181], [7.956, 7.339, 15.125], [4.456, 2.316, 15.316], [8.187, 11.147, 15.019], [4.519, 9.409, 14.05], [0.071, 1.945, 14.626], [7.647, 7.316, 13.104], [9.606, 2.698, 15.428], [3.639, 7.115, 13.601], [5.676, 8.689, 13.917], [1.352, 2.344, 14.445], [2.558, 3.65, 15.37], [6.193, 6.227, 16.839], [6.6, 5.652, 15.665], [5.842, 10.945, 17.146], [3.446, 9.231, 19.287], [3.398, 3.772, 17.269], [5.773, 2.562, 15.423], [10.032, 0.79, 14.178], [2.596, 7.58, 15.305]]}, "run_times": ["melt and quench of 2 cells with the learned potential PET-MAD, 64 runs (164 atoms): 2,041 to 6,182 s each on 4 vCPUs (AMD EPYC, Intel Xeon).", "r²SCAN relaxation, 128 runs (164 atoms): 115 to 1,090 s each on 16 vCPUs (AMD EPYC, Intel Xeon).", "HSE06 single point, 4 runs (164 atoms): 442 to 849 s each on 16 vCPUs (AMD EPYC, Intel Xeon)."]}